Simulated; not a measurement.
{"formula": "Li3AgH4", "space_group": "Pmn2_1", "property": "band gap", "method": {"name": "HSE06, without phonons or spin–orbit coupling, but for the values that name the coupling", "program": "dft", "known_error": "In our tests on 80 compounds of Cu or Ag, HSE06 missed the measured gap by 0.35 eV on average, and was usually too narrow."}, "notes": ["HSE06's band edges were sought on its k-mesh, at points where the ground state's bands lie at or near their edges, and where its own levels pointed to a narrower gap. So a place that symmetry doesn't fix is usually taken from those bands, and is only rough.", "Coordinates of k are in the reciprocal axes of the conventional cell."], "structure": {"cell": {"a": 6.191, "b": 5.372, "c": 4.881}, "sites": [["Li", "2a", 0, 0.1458, 0], ["Li", "4b", 0.2488, 0.3275, 0.4997], ["Ag", "2a", 0, 0.8217, 0.5027], ["H", "2a", 0, 0.1526, 0.6057], ["H", "2a", 0, 0.8201, 0.1243], ["H", "4b", 0.2494, 0.3332, 0.1069]], "relaxed_in": "r²SCAN", "starting_structure": "a calculated one from the Alexandria database"}, "values": {"band_gap_eV": 3.56, "gap_type": "indirect", "valence_top_at": "Γ", "conduction_bottom_at": "near k = (0.33, 0, 0)", "least_direct_gap_eV": 3.73, "least_direct_gap_at": "Γ", "band_gap_with_spin_orbit_eV": 3.55}, "ground_state": {"method": "r²SCAN", "program": "dft", "energy_above_hull_meV_per_atom": 48, "band_gap_eV": 3.03, "magnetic_order": "none"}, "notes_on_the_results": {"notes": ["The gap with spin–orbit coupling is HSE06's, less the 0.01 eV that the coupling takes from the gap in r²SCAN on this structure."]}, "run_times": {"this_property": ["HSE06 single point with band energies, 2 runs (16 atoms, 36 k-points): 5 s (bands at 4 k-points) and 12 s (bands at 1 k-point) on 16 vCPUs.", "r²SCAN+SOC single point with band energies (16 atoms, 72 k-points, with a search for the band edges over many further k-points): 31 s on 16 vCPUs (Intel Xeon).", "Together these used 13 vCPU-minutes.", "Of these, the runs added for a study of the band edges with spin–orbit coupling (methods run: r²SCAN+SOC) used 8.3 vCPU-minutes.", "A calculation may also rest on runs that weren't added for it."]}}